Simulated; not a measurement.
{"formula": "VIrGe", "space_group": "P-6m2", "property": "magnetic ground state among collinear orders", "method": {"name": "r²SCAN", "program": "dft", "known_error": "On metals of V to Ni other than oxides and halides in our tests, it told rightly whether a magnet has a net moment or is an antiferromagnet in 82 of 96, made strong magnets' net moments 14% too large on average, and gave moments to 13 of 22 that have no magnetic order. Its competing phases and elements may have used any of our builds. Put on one zero, their energies agreed within 0.13 meV per atom in nine of ten, but about one magnetic run in fifty ended in another state."}, "notes": ["The moments are spins alone, and a site's is that within a sphere whose radius is about 0.4 of its atom's shortest bond.", "The values with spin–orbit coupling rest on a further run, with no atom moved and the spins started along c. All the others leave it out.", "Plain r²SCAN's moments in the antiferromagnetic metals that we tested were about right where the measured ones are large, but 1 to 2 μB too high where those are about 2 μB or less. Plain r²SCAN also gives moments, small or large, to many metals that have no magnetic order.", "r²SCAN's large moments on V made several metals' volumes over 5% too large in our tests."], "caution": "Some of these results are doubtful; see the notes after them.", "structure": {"cell": {"a": 4.22, "c": 2.806}, "sites": [["V", "1a", 0, 0, 0], ["Ir", "1d", "1/3", "2/3", 0.5], ["Ge", "1f", "2/3", "1/3", 0.5]], "relaxed_in": "r²SCAN", "starting_structure": "a calculated one from the Alexandria database"}, "values": {"magnetic_order": "antiferromagnetic", "kind_of_order_is_decided_in_this_method": true, "net_moment_μB_per_formula_unit": 0.0, "site_moments_μB": {"V": [1.65, -1.65]}, "with_spin_orbit": {"sizes_of_spin_moments_μB": {"V": 1.62}}, "without_it_on_the_same_k_points": {"sizes_of_spin_moments_μB": {"V": 1.63}}, "list_of_orders": [{"order": "the ground state's order (spins opposed in all of the V–V pairs at 2.81 Å and none at 4.22 Å)", "energy_meV_per_magnetic_atom": -148}, {"order": "spins opposed in all of the V–V pairs at 2.81 Å and 2/3 at 4.22 Å", "energy_meV_per_magnetic_atom": -93}, {"order": "spins opposed in half of the V–V pairs at 2.81 Å and none at 4.22 Å", "energy_meV_per_magnetic_atom": -24}, {"order": "no moments", "energy_meV_per_magnetic_atom": 0}]}, "ground_state": {"method": "r²SCAN", "program": "dft", "energy_above_hull_meV_per_atom": 119}, "notes_on_the_results": {"notes": ["By their coarse meshes of k-points, the list's energies can be several meV off.", "The crystal lies 119 meV per atom above another structure of this formula, one from Alexandria in space group F-43m.", "Spins are opposed in all of the V–V pairs at 2.81 Å. The spins form alternating (001) layers, 2.8 Å apart. Only some starts reach its moments, and DFT often gives such a metal moments that the real one lacks, so this one's may not be real.", "This is the lowest state found from 13 collinear starts. The list's distances and energies, per V, are from rougher runs with fewer k-points, on one structure close to the final one. With the two compared states relaxed and with the full k-points, this state lies 130 meV per V below the state without moments."]}}